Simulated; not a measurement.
{"formula": "TaCo2", "space_group": "Fd-3m", "property": "relaxed structure and ground state", "method": {"name": "vdW-DF-cx", "program": "VASP 6.6.1", "in_general": "The crystal is relaxed with density functional theory in VASP, a plane-wave PAW code, using vdW-DF-cx, a nonlocal van der Waals functional, with spin. DFT starts from a learned potential's guess (PET-MAD or PET-OMat) where that lies near the starting structure, and from the starting structure too where the guess goes far. A few collinear magnetic orders are tried wherever a moment survives, and the relaxation keeps the starting symmetry unless such an order lowers it. All this is at 0 K, for perfectly ordered crystals, without zero-point energy, spin–orbit coupling or a Hubbard U. VASP gives the energies, forces and stresses, and our own optimiser moves the atoms and the cell, with the stress corrected for the finite cutoff.", "caveats": ["This functional's exchange is a GGA's, which makes a magnetic insulator's gap far too narrow, or closes it. In our test rev-vdW-DF2 gave NiCl₂ 1.0 eV, where HSE06 gave 4.2."]}, "notes": ["This functional's exchange is a GGA's, which makes a magnetic insulator's gap far too narrow, or closes it. In our test rev-vdW-DF2 gave NiCl₂ 1.0 eV, where HSE06 gave 4.2."], "caution": "Some of these results are doubtful; see the notes after them.", "values": {"volume_Å3_per_atom": 12.26, "density_g_per_cm3": 13.49, "formation_energy_eV_per_atom": -0.248, "band_gap_eV": 0.0, "magnetic_order": "ferromagnetic", "net_spin_moment_μB_per_formula_unit": 0.6, "largest_atomic_spin_moment_μB": 0.32}, "structure": {"origin_choice": 2, "cell": {"a": 6.652}, "sites": [["Ta", "8a", 0.125, 0.125, 0.125], ["Co", "16d", 0.5, 0.5, 0.5]], "relaxed_in": "vdW-DF-cx", "starting_structure": "a measured one from the Crystallography Open Database", "before_relaxation": {"space_group": "Fd-3m", "origin_choice": 2, "cell": {"a": 6.71}, "sites": [["Ta", "8a", 0.125, 0.125, 0.125], ["Co", "16d", 0.5, 0.5, 0.5]]}}, "measured": ["Measured at an unlisted temperature: a = 6.710 Å (Dopovidi Akademii Nauk Ukrains'koi RSR, Seriya A: Fiziko-Tekhnichni ta Matematichni Nauki, page 852, 1971; COD 1525074). The relaxed volume is 2.6% smaller."], "notes_on_the_results": {"notes": ["Relaxed TaCo₂: space group Fd-3m, 6 atoms in the primitive cell, 12.26 Å³ per atom, 13.49 g/cm³", "Neighbours: Ta has 12 Co at 2.76 Å and 4 Ta at 2.88 Å. Co has 6 Co at 2.35 Å and 6 Ta at 2.76 Å [icosahedron].", "Formation energy: −0.248 eV per atom, from bcc Ta (space group Im-3m) and ferromagnetic hcp Co (space group P6_3/mmc).", "Magnetism: ferromagnetic, with a net moment of 0.60 μB per formula unit (μ₀M = 0.189 T). The moments within atomic spheres, whose radii are about 0.4 of each atom's shortest bond and so grow with it, are Co 0.32 μB. DFT often gives a metal weak moments that the real one lacks, so these may not be real.", "This is the lowest state found from seven collinear starts. On the structure relaxed from parallel spins, rougher runs with fewer k-points give the states these energies in meV per Co: parallel, 0; no moments, +3.6. With each relaxed and with the full k-points, the best other state lies 4.6 meV per Co higher.", "Band gap (vdW-DF-cx): none, so it is a metal. The density of states at the Fermi level, averaged over about 0.1 eV, is 1.34 per eV per atom. Its spin polarisation is 26%, in favour of the minority spin."]}, "run_times": {"this_calculation": ["VASP, vdW-DF-cx single point, 12 runs: from 46 s (6 atoms, 432 k-points, spin-polarised, light settings) to 11 min (6 atoms, 9×9×9 k-mesh, spin-polarised) on 16 vCPUs, summing to 32 min.", "The learned potential PET-OMat, finite-difference Hessian to precondition DFT's relaxation, 2 runs (6 atoms): 8 s each on 4 vCPUs (Intel Xeon).", "VASP, vdW-DF-cx relaxation, 2 runs (6 atoms, 7×7×7 k-mesh): 2.0 min (3 steps) and 3.6 min (spin-polarised, 4 steps) on 16 vCPUs.", "VASP, vdW-DF-cx single point with band energies (6 atoms, 9×9×9 k-mesh, bands at 68 k-points, spin-polarised): 3.2 min on 16 vCPUs (AMD EPYC).", "Together these used 11 vCPU-hours."]}}